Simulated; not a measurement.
{"formula": "LaNiRhSbP", "space_group": "P4/nmm", "property": "surface energy and work function", "of": {"face": "(0 0 1)", "terminations": ["half a plane of Sb, with 2 Ni at 1.30 Å beneath it as cut", "half a plane of Sb, with La at 1.34 Å beneath it as cut"]}, "method": {"name": "r²SCAN on a slab", "program": "dft", "known_error": "In our r²SCAN tests, work functions were 0.2 eV too low on average and up to 0.7 (37 faces of 16 crystals), and five elements' mean surface energies within 21% of measurement; compounds' are untested."}, "notes": ["The slab has no spin, so any moment that Ni would take up at the face is left out.", "The surface stress is rough: in our test on one face of a metal, it went from 0.8 to 1.9 N/m with the mesh and the thickness.", "The cut leaves half of one plane on each side, and a face that ends in a whole plane can have very different values.", "The cut breaks 21.0 La–Ni (3.43 Å), 10.5 La–Sb (3.36 Å), 10.5 Ni–Sb (2.54 Å) and 2.6 Rh–Sb (2.70 Å) bonds per nm², for the two new faces together.", "The slab's two sides differ, so its energy and stress are their means, and any pair of numbers is in the order of the terminations.", "The slab is bare and stoichiometric. A learned potential (PET-OMat) chose its cut and starting positions, from which r²SCAN relaxed it, with its middle held. A reconstruction may have been missed, and no other thickness was tried.", "The values leave out spin–orbit coupling."], "values": {"mean_surface_energy_J_per_m2": 1.42, "work_function_eV": [4.46, 4.44], "mean_tensile_surface_stress_averaged_over_directions_N_per_m": -0.4, "outer_atoms_move_out_from_slab_middle_A": [{"Sb": 0.1}, {"Sb": -0.04}]}, "structure": {"origin_choice": 2, "cell": {"a": 4.363, "c": 9.882}, "sites": [["La", "2c", 0.25, 0.25, 0.2675], ["Ni", "2a", 0.75, 0.25, 0], ["Rh", "2c", 0.25, 0.25, 0.5947], ["Sb", "2c", 0.25, 0.25, 0.8681], ["P", "2b", 0.75, 0.25, 0.5]], "relaxed_in": "r²SCAN", "starting_structure": "a calculated one from the Open Quantum Materials Database", "slab": {"atoms": 40, "thickness_A": 19.8, "surface_cell": {"a": 6.17, "b": 6.17, "gamma": 90.0}}}, "ground_state": {"method": "r²SCAN", "program": "dft", "energy_above_hull_meV_per_atom": 23, "magnetic_order": "none"}, "notes_on_the_results": {"notes": ["Another cut of this face gives 1.49 J/m², as the mean of its two sides."]}, "run_times": {"this_property": ["The learned potential PET-OMat, first guess at the structure, which DFT may not use (10 atoms): 9 s on 4 vCPUs (AMD EPYC).", "The learned potential PET-OMat, screening and relaxations of candidate slabs, 4 runs (at most 112 atoms): from 41 s (1 face) to 5.8 min (13 faces) on 16 vCPUs, summing to 8.0 min.", "r²SCAN relaxation in a fixed cell, 5 runs (cell with vacuum): from 3.9 min (30 atoms, 36 k-points, 4 steps) to 22 min (40 atoms, 45 k-points, 6 steps) on 16 vCPUs, summing to 60 min.", "r²SCAN single point, 9 runs: from 33 s (10 atoms, 1,170 k-points) to 5.9 min (40 atoms, 91 k-points, cell with vacuum) on 16 vCPUs, summing to 17 min.", "Together these used 23 vCPU-hours.", "These runs were for 5 cuts of its faces together."]}}